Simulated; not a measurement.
{"property": "core-level binding energies and their shifts (XPS)", "surface": "AlN(10-10), with one OH on each top Al and one H on each top N", "species": "GaMe3 (trimethylgallium), adsorbed whole. Its Ga is bonded to 1 O of the surface.", "structure_from": "r²SCAN+rVV10 in our DFT code relaxed it, after a search with a learned potential. It's the lowest structure found in which the adsorbate stays whole, and its reactions, which may lead lower, weren't searched for. In that functional it lies at -0.97 eV from the clean slab and the free adsorbate.", "series": ["Core levels after adsorption of the compounds MMe3 on AlN(10-10), with one OH on each top Al and one H on each top N, changing the central atom M", "Core levels after adsorption of GaMe3 on AlN(10-10), changing how the surface is ended"], "slab": "The slab was cut from the bulk crystal, with 4 bilayers and the same ending on its back. That and the lowest 2 bilayers are held. The best arrangements from annealing with the learned potential PET-MAD-S were at most 0.01 eV lower in DFT. Here its cell has 48 Al, 48 N, 12 O, 33 H, Ga and 3 C in all, on 0.93 nm², which makes 1.08 of the added species per nm². The clean face is metastable, as a rearranged form of a slab of 132 atoms lies about 1.3 eV lower in r²SCAN+rVV10.", "definition": "A binding energy is the energy that takes one electron out of that atom's core shell, with the other electrons relaxed and the nuclei held, as in the main line of an X-ray photoelectron spectrum (XPS). It counts from the clean face's vacuum level, with the substrate's own lines held where they are on the clean face, as spectra are aligned in practice. A measured spectrum counts from the sample's Fermi level, and so lies several eV lower, so it's the distances between the lines here, the substrate's included, that compare with one. A shift is this line less the other, so that a positive one is a higher binding energy. Its initial-state part is the change in the depth of the shell's Kohn–Sham level without a hole, and its final-state part is the rest, which is negative where the hole is better screened. Satellites, multiplets and vibrations are left out.", "method": "Plane-wave PAW DFT in VASP 6.6.1, in r²SCAN, HSE06 and PBEsol, all on that one structure, with a cutoff of 450 eV, real-space projectors, Gaussian smearing of 0.05 eV, the Γ point, and the Coulomb kernel cut off across the vacuum. The PAW files are Al_GW, N_GW, O, H, Ga_d and C. Each energy is the difference of two self-consistent total energies, with and without the hole (ΔSCF). The hole is spherical and has no spin, and the rest of the core is frozen. The runs have no spin. The electron leaves the slab. Our own classical correction turns the thin slab, with a hole in every cell, into a thick solid with one hole. It treats the hole as a charge in a layered dielectric (after Komsa and Pasquarello, Phys. Rev. Lett. 110, 095505, 2013), whose permittivity is the slab's own answer to a field in r²SCAN. With a hole the bands' fillings are held, with few or no empty bands, so VASP's warnings of too few bands and of their order are expected. The energy is minimised until a step gains under 3 meV, or for at most 16 steps (twice, if those still gain over 30), in PBEsol from the ground state's orbitals, and then in each other functional from the last one's. That aims at the state which grows out of the ground state, though where the hole pulls an empty level down, electrons can drift into it. Charges are Bader's, from critic2, and count the hole's own. They're only a rough guide to a shift, since a hole makes its atom's basin swell, and the border between two atoms of one element moves easily. So a species' gain of Bader electrons overstates what the hole draws from the slab, most of all where its atom is bonded to the surface. A bond here is a distance within about 0.4 Å of the sum of two covalent radii.", "scale": "The calculation gives only differences, so each functional is made to match one measured line of each element, which no shift depends on: Ga 2p3/2 at 1116.4 eV from the Fermi level in gallium (as given by the X-Ray Data Booklet), with HSE06 made to match r²SCAN on GaMe3 gas instead; C 1s at 290.84 eV in CH4 gas (as given by Wang and Chong, 2025); O 1s at 539.9 eV in H2O gas (as given by Ozaki et al., 2016); Al 2p3/2 at 72.7 eV from the Fermi level in aluminium (as given by Preobrajenski et al., 2021), with HSE06 made to match r²SCAN on AlCl3 gas instead; N 1s at 405.52 eV in NH3 gas (as given by Jana and Herbert, 2023). ", "known_errors": "Our lab check was on OH, water and small molecules on oxides, half of them on TiO₂. r²SCAN missed 14 measured shifts between two lines of one element in one sample by 0.30 eV on average, or 11% of their mean size (HSE06 by 0.31 eV and PBEsol by 0.29 eV), and by 1.1 at most, and had the right sign in 14 of the 14 of 0.2 eV or more. It missed 4 distances between lines of unlike elements by 0.34 eV on average, or 0.16% (HSE06 by 0.26 eV and PBEsol by 0.53 eV), and by 0.5 at most. That met our own marks. It had no case like this one, with such a species on this sort of substrate, so these values' errors may be larger. The scale of Ga and Al is set in a metallic crystal, and carries over to other materials less well. On such scales r²SCAN's binding energies of gases were off from measurements by -0.1 to +0.1 eV for Sn, -1.2 to -0.3 eV for Ti, -1.1 to -0.3 eV for Cr, +0.3 to +0.4 eV for Fe and +0.2 to +0.9 eV for Co (at most 0.3%), and no other element was tested. A distance between such a line and another element's has that error too, and shifts between like compounds should be surer. On the molecules by which we chose the PAW files, r²SCAN's shifts differed on average from those of all-electron PySCF, whose whole core relaxes, by 0.04 eV for Ga (2%; 4 molecules; 0.29 eV in the final-state part alone), 0.05 eV for C (1%; 10 molecules; 0.03 eV in the final-state part alone), 0.03 eV for O (2%; 8 molecules; 0.05 eV in the final-state part alone), 0.15 eV for Al (6%; 6 molecules; 0.09 eV in the final-state part alone) and 0.04 eV for N (1%; 8 molecules; 0.02 eV in the final-state part alone). In tests on a few insulators and semiconductors, a line moved by 0.03 eV on average and 0.16 at most with the holes twice as far apart, at the same coverage (21 holes, in PBEsol); by 0.03 eV on average and 0.10 at most with a thicker slab (9 holes, in PBEsol); by 0.01 eV on average and 0.08 at most with a finer k-mesh (15 holes, in PBEsol); by 0.03 eV on average and 0.13 at most with a cutoff of 600 eV and exact projectors (9 holes, in r²SCAN). Between our thin slabs of one compound, the distance of the substrate's own lines from each other varies by up to about 0.4 eV (0.7 in SrTiO₃). No shift of a surface species from a free molecule was checked against measurements, and such a one also has the error of the face's vacuum level. The lines are for this coverage, and include the field of the species in the other cells. In three PBEsol tests outside metals, a quarter of the coverage moved a line by 0.14 to 0.37 eV, or 14 to 27% of the species' change to the vacuum level. A line also depends on its structure: bonds 0.02 Å shorter moved one molecule's Hf 4f by 0.22 eV.", "substrate": {"about": "Its own lines are of a hole on one atom near the clean slab's middle, which is only 6 Å under its outermost atoms, moved by their initial-state shifts to the mean of that element's atoms there.", "binding_energy_eV": {"Al 2p3/2": {"r²SCAN": 78.35, "HSE06": 78.31, "PBEsol": 78.13}, "N 1s": {"r²SCAN": 401.78, "HSE06": 401.89, "PBEsol": 401.87}}, "electronic_permittivity_in_the_slab's_middle_in_r²SCAN": 4.1, "change_of_the_vacuum_level_from_the_clean_face's_in_r²SCAN_eV": 0.57}, "lines": [{"line": "Ga 2p3/2", "atom": "Ga1", "which_is": "Ga in GaMe3, bonded to 3 C, and to O of the surface", "atoms_like_it_with_itself": 1, "bond_lengths_ang": {"C": [1.97, 1.99, 2.0], "surface O": [2.1]}, "height_over_the_clean_face's_outermost_heavy_atom_ang": 2.0, "binding_energy_eV": {"r²SCAN": 1121.02, "HSE06": 1121.02, "PBEsol": 1120.86}, "shifts": [{"from": "free GaMe3's Ga bonded to 3 C", "eV": {"r²SCAN": -2.14, "HSE06": -2.14, "PBEsol": -2.21}, "initial-state_part_in_r²SCAN_eV": -1.11, "final-state_part_in_r²SCAN_eV": -1.03}], "in_r²SCAN": {"bader_charge_without_and_with_the_hole_e": [1.34, 1.62], "species'_gain_of_bader_electrons_with_the_hole": 0.12, "correction_for_the_hole's_images_already_included_eV": 4.24}}, {"line": "C 1s", "atom": "C2", "which_is": "C in GaMe3, bonded to 3 H and Ga", "atoms_like_it_with_itself": 3, "bond_lengths_ang": {"H": [1.09, 1.09, 1.1], "Ga": [1.99]}, "height_over_the_clean_face's_outermost_heavy_atom_ang": 1.9, "binding_energy_eV": {"r²SCAN": 287.91, "HSE06": 287.94, "PBEsol": 287.94}, "shifts": [{"from": "free GaMe3's C bonded to 3 H and Ga", "eV": {"r²SCAN": -1.66, "HSE06": -1.66, "PBEsol": -1.73}, "initial-state_part_in_r²SCAN_eV": -0.62, "final-state_part_in_r²SCAN_eV": -1.04}], "in_r²SCAN": {"bader_charge_without_and_with_the_hole_e": [-0.39, -1.22], "species'_gain_of_bader_electrons_with_the_hole": 0.08, "range_of_the_like_atoms'_initial-state_shifts_from_this_one_eV": [-0.21, 0.19], "correction_for_the_hole's_images_already_included_eV": 4.23}}, {"line": "O 1s", "atom": "O3", "which_is": "surface O bonded to H and Al, and to Ga of the species", "atoms_like_it_with_itself": 1, "bond_lengths_ang": {"H": [0.99], "Al": [1.76], "species Ga": [2.1]}, "hydrogen_bonds": ["donated to O, 1.77 Å from the H"], "height_over_the_clean_face's_outermost_heavy_atom_ang": 0.0, "binding_energy_eV": {"r²SCAN": 536.56, "HSE06": 536.53, "PBEsol": 536.49}, "in_r²SCAN": {"bader_charge_without_and_with_the_hole_e": [-1.49, -0.9], "correction_for_the_hole's_images_already_included_eV": 3.92}}], "agreement_of_the_functionals": {"shifts_whose_sign_they_agree_on": 2, "shifts_whose_sign_they_disagree_on": 0, "their_mean_span": "0.07 eV, or 4% of the shifts' mean size"}, "clean_face's_top_atoms'_binding_energies_in_r²SCAN_eV": ["O bonded to H and Al, 0.0 Å deep: 536.44"], "structure": {"about": "In Å, with z along the outward normal. The atoms with lines are numbered, and the rest of the species and the slab's nearest atoms follow.", "cell_ang": [[10.556, 0.0, 0.0], [-4.685, 8.773, 0.0], [0.0, 0.0, 27.0]], "atoms": ["Ga1 0.00 0.00 0.00", "C2 0.08 -1.98 -0.08", "O3 0.65 0.50 -1.94", "C -1.75 0.98 0.05", "H -1.98 1.47 -0.91", "H -1.65 1.78 0.78", "H -2.62 0.39 0.34", "H 0.04 -2.38 0.93", "H 1.02 -2.32 -0.51", "H -0.74 -2.45 -0.64", "C 1.47 0.89 0.97", "H 1.52 1.96 0.74", "H 1.32 0.80 2.05", "H 2.44 0.45 0.74", "H 1.52 0.91 -1.72", "Al 0.19 0.89 -3.59", "H -2.18 -0.79 -1.23", "H -1.32 -2.97 -2.72", "H 1.45 -1.53 -2.71", "H -3.67 1.43 -2.73", "O -2.56 -1.25 -1.99", "H -0.92 2.91 -2.73", "O 3.06 1.73 -1.99", "O -1.95 4.68 -1.97", "N 1.81 1.11 -4.52", "H -1.25 5.07 -1.44", "H 3.69 2.12 -1.38", "H -4.14 3.61 -1.36", "N -0.72 2.54 -3.67", "N 1.63 -1.84 -3.67", "N -0.93 -0.35 -4.47", "N -3.46 1.09 -3.67", "N -1.12 -3.31 -3.67", "Al 2.91 2.34 -3.61", "Al -2.60 -0.60 -3.58", "O -4.76 3.20 -1.96", "Al 2.69 -0.55 -4.53"]}, "run_times": ["the ground state of a slab in VASP, in PBEsol and then r²SCAN and then HSE06, with its answer to a field (145 atoms): 839 s on 16 vCPUs (Intel Xeon).", "a core hole of a slab in VASP, in PBEsol and then r²SCAN and then HSE06, 3 runs (145 atoms): 430 to 565 s each on 16 vCPUs (AMD EPYC, Intel Xeon)."]}